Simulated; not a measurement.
{"formula": "BiScTe3", "space_group": "R3m", "property": "orbital make-up of the electronic states", "method": {"name": "r²SCAN+rVV10, with Löwdin's projections of the states", "program": "our DFT code", "known_error": "In our tests on 61 crystals, our DFT code and VASP agreed within 0.05 eV on a centre and 1 point on a share nine times in ten, but another choice of orbitals often changes a share by 10 to 60% of itself, and typically moves a centre by 0.1 eV, or by 0.3 for an early metal's d and 0.7 for a metal's p."}, "notes": ["Our DFT code projects the states on free atoms' orbitals, made orthogonal by Löwdin's method, and our own script averages over energy, so counts and shares are approximate.", "A shell's centre is the mean energy of the middle 80% of its filled states, over all its element's atoms, and its marks are the means around their 10% and 90% points. Its count includes its share of the bonds, so a formally empty shell has one too.", "Energies are from the valence-band top, and states are counted down to −17 eV. A shell may have gaps between its marks, so its centre is a mean and needn't be a level. Weight in a distant band can pull a mark far out, and the centre too.", "The shares of the highest filled and the lowest empty state are means over any states that are degenerate with them. Those within 0.3 eV can differ, since a flatter band nearby can outweigh that state.", "The rest of the states lies in shells that aren't named, such as most elements' outer s, or in no orbital, as between the atoms. Most metals' empty p shells aren't projected on, so their neighbours' counts and shares take in part of that weight.", "The d shell of Sc is wide enough to take in part of the neighbours' states, so its weight in the filled states can be too high.", "These states are calculated without spin–orbit coupling, which would split Bi 6p and Te 5p, and could mix or swap the make-up of the band edges.", "The remaining notes are on the crystal's structure and ground state.", "Without spin–orbit coupling, the gap in r²SCAN+rVV10 of a compound of Pb, Bi or Po can be far wider than the real one, as it is in PbTe and Bi₂Te₃.", "With spin–orbit coupling a gap in r²SCAN+rVV10 is usually too narrow, so it needn't be nearer the real one than the gap without."], "structure": {"cell": {"a": 4.248, "c": 30.96}, "sites": [["Bi", "3a", 0, 0, 0], ["Sc", "3a", 0, 0, 0.2038], ["Te", "3a", 0, 0, 0.3895], ["Te", "3a", 0, 0, 0.5946], ["Te", "3a", 0, 0, 0.8221]], "relaxed_in": "r²SCAN+rVV10", "starting_structure": "a calculated one, made by putting other elements into a structure from the Materials Project or the Crystallography Open Database and relaxing it with the learned potential PET-OMat"}, "values": {"filled_shells": {"Bi 6s": {"electrons_per_atom": 2.0, "centre_eV": -11.22, "lower_mark_eV": -13.4, "upper_mark_eV": -5.1}, "Bi 6p": {"electrons_per_atom": 2.6, "centre_eV": null, "lower_mark_eV": null, "upper_mark_eV": -1.9}, "Sc 3d": {"electrons_per_atom": 1.7, "centre_eV": -2.16, "lower_mark_eV": null, "upper_mark_eV": -1.1}, "Te 5s": {"electrons_per_atom": 1.8, "centre_eV": -10.9, "lower_mark_eV": -12.4, "upper_mark_eV": -8.5}, "Te 5p": {"electrons_per_atom": 4.5, "centre_eV": -2.49, "lower_mark_eV": -4.5, "upper_mark_eV": -1.0}}, "shares_within_0.3_eV_of_the_valence_band_top_percent": {"Te 5p": 81, "Bi 6s": 7, "Sc 3d": 5, "Bi 6p": 4, "Te 5s": 1, "the rest": 2}, "shares_within_0.3_eV_of_the_conduction_band_bottom_percent": {"Sc 3d": 56, "Bi 6p": 21, "Te 5p": 12, "Te 5s": 2, "the rest": 8}, "shares_of_the_highest_filled_state_percent": {"Te 5p": 77, "Bi 6s": 9, "Sc 3d": 7, "Bi 6p": 3, "Te 5s": 1, "the rest": 3}, "shares_of_the_lowest_empty_state_percent": {"Sc 3d": 54, "Bi 6p": 20, "Te 5p": 13, "Te 5s": 3, "the rest": 10}}, "ground_state": {"method": "r²SCAN+rVV10", "program": "our DFT code", "energy_above_hull_meV_per_atom": 23, "magnetic_order": "none"}, "notes_on_the_results": {"notes": ["Part of Bi 6p lies far down, among the s bands, which pull its lower mark down to −9.5 eV, and can pull its centre too, which comes out at −4.05 eV, so neither is given as a value.", "Part of Sc 3d lies far down, among the s bands, which pull its lower mark down to −6.9 eV, so that isn't given as a value."]}, "run_times": {"this_property": ["Our DFT code, r²SCAN+rVV10 single point with density of states (5 atoms, 7×7×7 k-mesh, 15×15×15 k-mesh for the density of states): 14 s on 16 vCPUs (AMD EPYC)."]}}